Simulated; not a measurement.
{"formula": "Rb3InS3", "space_group": "C2/m", "property": "large polarons", "method": {"name": "r²SCAN+rVV10, by Fröhlich's model and Feynman's solution of it, from the band masses, the Born charges and the vibrations at Γ, with the response to a field in r²SCAN", "program": "dft", "known_error": "In our tests on six simple semiconductors and halides, the electrons' coupling lay within 20% of the value that follows from measurements in five (listed by Devreese, arXiv:cond-mat/0004497) and was half of it in CuCl (whose measured phonon we took from memory), and holes, edges of d or f bands and compounds of Pb, Bi or Po weren't tested."}, "notes": ["Spin–orbit coupling is left out. Where an edge is made of the levels of In, other than s levels, it can change that carrier's mass severalfold, and the other values change with the mass.", "Masses are in electron masses, at the polar phonons' energy from each band edge, and α is the Fröhlich coupling. The model leaves out short-range forces, which can trap a carrier whatever its α.", "Here k is in the reciprocal vectors of the cell that is given.", "The remaining notes are on the crystal's structure and ground state.", "The gap in r²SCAN+rVV10 is typically 20 to 30% too narrow, by our tests."], "caution": "Some of these results are doubtful; see the notes after them.", "structure": {"cell": {"a": 8.958, "b": 13.479, "c": 7.861, "beta": 101.36}, "sites": [["Rb", "4g", 0, 0.1768, 0], ["Rb", "4h", 0, 0.2465, 0.5], ["Rb", "4i", 0.3887, 0, 0.1458], ["In", "4i", 0.176, 0, 0.6486], ["S", "4i", 0.1013, 0, 0.3213], ["S", "8j", 0.199, 0.351, 0.2228]], "relaxed_in": "r²SCAN+rVV10", "starting_structure": "a calculated one from the Materials Project"}, "values": {"electron_frohlich_coupling": 2.22, "electron_polaron_binding_meV": 54, "electron_polaron_mass_m_e": 0.53, "hole_frohlich_coupling": null, "hole_polaron_binding_meV": null, "hole_polaron_mass_m_e": null, "mean_longitudinal_polar_phonon_meV": 23}, "ground_state": {"method": "r²SCAN+rVV10", "program": "dft", "energy_above_hull_meV_per_atom": 0, "magnetic_order": "none"}, "notes_on_the_results": {"notes": ["ε∞ is 3.38 and ε₀ is 6.92, and 1/ε∞ − 1/ε₀, as a mean over directions, is 0.152. The longitudinal polar modes that screen most lie between 13 and 43 meV. One mean stands for them only roughly.", "Electrons, at Γ: the conductivity mass is 0.34, and α uses ⟨√m⟩² = 0.34. Summed over the polar modes, α is 2.22, and with a mean phonon of 23 meV the length √(ħ/2mω) is 21.7 Å. The polaron is bound by 53.6 meV, and its mass is 0.53.", "Holes, at the zone-boundary point k = (0, 1, 0): the conductivity mass is 3.1, and α uses ⟨√m⟩² = 3.2. Summed over the polar modes, α is 6.73, and with a mean phonon of 23 meV the length √(ħ/2mω) is 7.2 Å. The polaron is bound by 181 meV, and its mass is 62. With the band's anisotropy, the coupling is taken to add to the polaron's mass as α = 7.41 would in a round band. By direction and band, the masses run from about 2.1 to 7.6 or more, so one mass stands for them only roughly. The polaron's binding and mass are unsure, since so strongly coupled a carrier may well trap itself and hop, which a large polaron's model doesn't describe. None of these numbers for the holes counts as a value, since in r²SCAN+rVV10 another valley at a point near k = (0, 0.09, 0.01), or a flat stretch of the band, lies within 0.05 eV of their edge, and the model leaves that out."]}, "run_times": {"this_property": ["r²SCAN+rVV10 finite-difference Γ-point phonons with their ground state (14 atoms, 36 k-points): 2.0 min on 16 vCPUs (AMD EPYC).", "r²SCAN DFPT permittivity and Born charges with their ground state (14 atoms, 36 k-points, further k-points of its own for the field's response): 16 s on 16 vCPUs (AMD EPYC).", "r²SCAN+rVV10 single point with band energies, 3 runs (14 atoms, 3×3×3 k-mesh): from 6 s (bands at 15 k-points) to 16 s (bands at 105 k-points) on 16 vCPUs (AMD EPYC), summing to 33 s.", "r²SCAN+rVV10 single point with band energies (14 atoms, 3×3×3 k-mesh, bands at 5 k-points): 11 s on 4 vCPUs (AMD EPYC).", "Together these used 46 vCPU-minutes."]}}